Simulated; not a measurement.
{"material": "Cu(111) on TiAl-ended Ti₃AlN(001) (antiperovskite structure)", "family": "metal films on ceramics with which they would react", "design": {"metal": "Cu(111)", "substrate": "Ti3AlN(001):TiAl"}, "interface": "Cu(111) on TiAl-ended Ti₃AlN(001) (antiperovskite structure)", "metal_structure": "fcc", "model": "A clean film on a clean face, at 0 K. It is strained to a common cell with at least six of its atoms to a layer, and never to a smaller one or a multiple of that, even where the two lattices match, so it usually meets the face at many different sites. The work of adhesion is the work to part them, or twice the metal's surface energy if that is less. The contact angle follows from it by the Young–Dupré equation.", "method": "r²SCAN+rVV10 with PAW at 450 eV, in the DFT code. The learned potential PET-MAD searched for the face's reconstruction and the film's placing, and DFT relaxed the lowest that it found, with the ceramic's lower half held and the film's outer layers rigid. There is no dipole correction. Each material's crystal and surface energy, and an insulator's band edges, were calculated once beforehand, and aren't among this design's timed runs.", "check_against_measurements": {"summary": "This method failed its check. On 45 pairs that would react, changes in the work of adhesion were 1.3 J/m² from those of liquid drops, mostly read at second hand, where 0.45 was allowed and predicting none gives 0.94. Under half of the large changes had the right sign. The drops' works were divided by 0.78, for temperature. A real drop lies on the products of its reaction, while this film lies on the unreacted crystal. The angle was not scored, and the height and any barrier are unchecked.", "properties": {}}, "warnings": ["This face's ending names its highest atoms, or an ionic crystal's highest cation, which needn't make up its whole outer plane."], "work_of_adhesion_J_per_m2": 3.21, "work_to_part_J_per_m2": 3.21, "work_to_part_before_sides_relax_J_per_m2": 3.35, "work_to_part_by_PET_MAD_J_per_m2": 2.71, "given_back_as_sides_relax_J_per_m2": {"film": 0.12, "ceramic": 0.02}, "contact_angle_degrees": 43, "metal_surface_energy_J_per_m2": 1.85, "ceramic_surface_energy_mean_of_both_faces_J_per_m2": 2.02, "first_layer_above_highest_ceramic_atom_angstrom": 2.16, "first_layer_to_nearest_ceramic_atom": {"Cu–Ti": {"least_angstrom": 2.46, "mean_angstrom": 2.76, "film_atoms": 15, "film_atoms_near_the_least": 9, "near_means_within_angstrom": 0.35}, "Cu–Al": {"least_angstrom": 2.39, "mean_angstrom": 2.74, "film_atoms": 15, "film_atoms_near_the_least": 9, "near_means_within_angstrom": 0.35}, "Cu–N": {"least_angstrom": 4.44, "mean_angstrom": 4.58, "film_atoms": 15, "film_atoms_near_the_least": 13, "near_means_within_angstrom": 0.35}}, "in_the_top_angstrom_of_a_cell_of_the_bare_face": "1 Ti and 1 Al", "area_angstrom2": 84.2, "film_principal_strains": [0.031, -0.0079], "angle_as_laid_between_film_shortest_in_plane_bond_and_face_shortest_repeat_degrees": 12.5, "k_mesh": [3, 3, 1], "crystals": ["Ti₃AlN is indexed in Pm-3m, with a = 4.105 Å, as DFT relaxed it. It started from the Materials Project's entry mp-10675, which PET-MAD relaxed first."], "structure_relaxed_by_PET_MAD": {"cell_angstrom": [[4.105, 8.209, 0.0], [-8.209, 4.105, 0.0], [0.0, 0.0, 25.745]], "elements": ["Ti", "Ti", "Ti", "Ti", "Ti", "Al", "Al", "Al", "Al", "Al", "Ti", "Ti", "Ti", "Ti", "Ti", "Ti", "Ti", "Ti", "Ti", "Ti", "N", "N", "N", "N", "N", "Ti", "Ti", "Ti", "Ti", "Ti", "Al", "Al", "Al", "Al", "Al", "Ti", "Ti", "Ti", "Ti", "Ti", "Ti", "Ti", "Ti", "Ti", "Ti", "N", "N", "N", "N", "N", "Cu", "Cu", "Cu", "Cu", "Cu", "Cu", "Cu", "Cu", "Cu", "Cu", "Cu", "Cu", "Cu", "Cu", "Cu", "Cu", "Cu", "Cu", "Cu", "Cu", "Cu", "Cu", "Cu", "Cu", "Cu", "Cu", "Cu", "Cu", "Cu", "Cu", "Cu", "Cu", "Cu", "Cu", "Cu", "Cu", "Cu", "Cu", "Cu", "Cu", "Cu", "Cu", "Cu", "Cu", "Cu", "Cu", "Cu", "Cu", "Cu", "Cu", "Cu", "Cu", "Cu", "Cu", "Cu", "Cu", "Cu", "Cu", "Cu", "Cu"], "positions_angstrom": [[-2.058, 2.072, 11.862], [-1.975, 6.193, 11.871], [-2.062, 10.238, 11.832], [-6.232, 6.181, 11.886], [2.091, 6.121, 11.857], [-4.177, 4.108, 11.802], [-4.043, 8.183, 11.834], [-4.132, 12.273, 11.798], [-0.016, 4.137, 11.846], [0.059, 8.238, 11.807], [-2.062, 4.109, 9.806], [-2.038, 8.207, 9.787], [-6.171, 4.109, 9.787], [2.062, 4.101, 9.803], [2.057, 8.209, 9.771], [-4.107, 2.058, 9.777], [-4.112, 6.154, 9.805], [-4.104, 10.246, 9.776], [-0.01, 2.064, 9.8], [0.005, 6.147, 9.797], [-2.055, 2.058, 9.778], [-2.052, 6.158, 9.78], [-2.053, 10.261, 9.758], [-6.166, 6.159, 9.789], [2.056, 6.152, 9.773], [-2.052, 2.052, 7.698], [-2.052, 6.157, 7.698], [-2.052, 10.262, 7.698], [-6.157, 6.157, 7.698], [2.052, 6.157, 7.698], [-4.105, 4.105, 7.698], [-4.105, 8.209, 7.698], [0.0, 0.0, 7.698], [0.0, 4.105, 7.698], [0.0, 8.209, 7.698], [-2.052, 4.105, 5.819], [-2.052, 8.21, 5.819], [-6.157, 4.105, 5.819], [2.052, 4.105, 5.819], [2.052, 8.21, 5.819], [-4.104, 2.052, 5.82], [-4.104, 6.157, 5.82], [-4.104, 10.262, 5.82], [0.0, 2.052, 5.82], [0.0, 6.157, 5.82], [-2.052, 2.053, 5.5], [-2.052, 6.158, 5.5], [-2.052, 10.262, 5.5], [-6.156, 6.158, 5.5], [2.053, 6.158, 5.5], [-3.856, 13.232, 14.036], [-4.367, 10.716, 13.905], [-0.976, 16.505, 14.043], [-1.345, 13.995, 14.229], [-5.736, 14.856, 14.258], [-6.304, 12.358, 13.815], [-7.001, 9.907, 14.172], [-3.324, 15.643, 14.072], [-7.638, 16.466, 14.112], [-8.235, 14.036, 13.837], [-8.855, 11.537, 14.04], [-5.252, 17.28, 14.075], [-1.925, 11.621, 14.012], [-10.744, 13.139, 14.047], [-7.254, 18.968, 14.107], [-2.88, 14.24, 16.149], [-3.396, 11.774, 16.107], [-3.961, 9.339, 16.112], [-0.404, 15.115, 16.196], [-4.752, 15.925, 16.205], [-5.321, 13.389, 16.145], [-5.848, 10.976, 16.071], [-2.325, 16.72, 16.164], [-6.702, 17.54, 16.145], [-7.263, 15.045, 16.155], [-7.765, 12.609, 16.062], [-4.263, 18.383, 16.179], [-9.142, 16.692, 16.19], [-9.69, 14.241, 16.055], [-10.251, 11.799, 16.146], [-1.846, 15.31, 18.189], [-2.393, 12.847, 18.189], [-2.94, 10.384, 18.189], [-3.488, 7.921, 18.189], [-3.761, 16.952, 18.189], [-4.308, 14.489, 18.189], [-4.856, 12.026, 18.189], [-5.403, 9.563, 18.189], [-5.677, 18.594, 18.189], [-6.224, 16.131, 18.189], [-6.771, 13.668, 18.189], [-7.319, 11.205, 18.189], [-8.14, 17.773, 18.189], [-8.687, 15.31, 18.189], [-9.234, 12.847, 18.189], [-3.852, 13.121, 20.245], [-4.4, 10.658, 20.245], [-0.842, 16.404, 20.245], [-1.39, 13.942, 20.245], [-5.768, 14.762, 20.245], [-6.315, 12.3, 20.245], [-6.862, 9.837, 20.245], [-3.305, 15.584, 20.245], [-7.683, 16.404, 20.245], [-8.231, 13.942, 20.245], [-8.778, 11.479, 20.245], [-5.221, 17.225, 20.245], [-1.937, 11.479, 20.245], [-10.694, 13.121, 20.245], [-7.136, 18.867, 20.245]]}, "structure_relaxed_by_DFT": {"cell_angstrom": [[4.105, 8.209, 0.0], [-8.209, 4.105, 0.0], [0.0, 0.0, 25.745]], "elements": ["Ti", "Ti", "Ti", "Ti", "Ti", "Al", "Al", "Al", "Al", "Al", "Ti", "Ti", "Ti", "Ti", "Ti", "Ti", "Ti", "Ti", "Ti", "Ti", "N", "N", "N", "N", "N", "Ti", "Ti", "Ti", "Ti", "Ti", "Al", "Al", "Al", "Al", "Al", "Ti", "Ti", "Ti", "Ti", "Ti", "Ti", "Ti", "Ti", "Ti", "Ti", "N", "N", "N", "N", "N", "Cu", "Cu", "Cu", "Cu", "Cu", "Cu", "Cu", "Cu", "Cu", "Cu", "Cu", "Cu", "Cu", "Cu", "Cu", "Cu", "Cu", "Cu", "Cu", "Cu", "Cu", "Cu", "Cu", "Cu", "Cu", "Cu", "Cu", "Cu", "Cu", "Cu", "Cu", "Cu", "Cu", "Cu", "Cu", "Cu", "Cu", "Cu", "Cu", "Cu", "Cu", "Cu", "Cu", "Cu", "Cu", "Cu", "Cu", "Cu", "Cu", "Cu", "Cu", "Cu", "Cu", "Cu", "Cu", "Cu", "Cu", "Cu", "Cu", "Cu"], "positions_angstrom": [[-2.053, 2.078, 11.822], [-2.005, 6.17, 11.846], [-2.077, 10.236, 11.798], [-6.198, 6.187, 11.855], [2.089, 6.114, 11.825], [-4.183, 4.088, 11.789], [-4.039, 8.188, 11.816], [-4.128, 12.279, 11.793], [-0.016, 4.135, 11.811], [0.046, 8.23, 11.797], [-2.066, 4.105, 9.784], [-2.057, 8.203, 9.769], [-6.155, 4.106, 9.767], [2.074, 4.101, 9.783], [2.048, 8.208, 9.761], [-4.106, 2.046, 9.758], [-4.109, 6.149, 9.783], [-4.103, 10.274, 9.761], [-0.006, 2.057, 9.783], [0.008, 6.149, 9.778], [-2.054, 2.053, 9.762], [-2.05, 6.153, 9.765], [-2.053, 10.257, 9.746], [-6.164, 6.158, 9.773], [2.056, 6.154, 9.76], [-2.052, 2.052, 7.698], [-2.052, 6.157, 7.698], [-2.052, 10.262, 7.698], [-6.157, 6.157, 7.698], [2.052, 6.157, 7.698], [-4.105, 4.105, 7.698], [-4.105, 8.209, 7.698], [0.0, 0.0, 7.698], [0.0, 4.105, 7.698], [0.0, 8.209, 7.698], [-2.052, 4.105, 5.819], [-2.052, 8.21, 5.819], [-6.157, 4.105, 5.819], [2.052, 4.105, 5.819], [2.052, 8.21, 5.819], [-4.104, 2.052, 5.82], [-4.104, 6.157, 5.82], [-4.104, 10.262, 5.82], [0.0, 2.052, 5.82], [0.0, 6.157, 5.82], [-2.052, 2.053, 5.5], [-2.052, 6.158, 5.5], [-2.052, 10.262, 5.5], [-6.156, 6.158, 5.5], [2.053, 6.158, 5.5], [-3.864, 13.259, 14.014], [-4.369, 10.735, 13.878], [-0.978, 16.524, 14.021], [-1.364, 14.029, 14.193], [-5.764, 14.864, 14.206], [-6.307, 12.37, 13.765], [-7.003, 9.923, 14.131], [-3.335, 15.66, 14.045], [-7.653, 16.496, 14.09], [-8.241, 14.062, 13.788], [-8.869, 11.547, 14.027], [-5.261, 17.288, 14.049], [-1.925, 11.651, 13.958], [-10.754, 13.154, 14.017], [-7.258, 18.98, 14.073], [-2.88, 14.251, 16.104], [-3.392, 11.782, 16.052], [-3.961, 9.346, 16.068], [-0.4, 15.115, 16.143], [-4.764, 15.918, 16.145], [-5.325, 13.4, 16.086], [-5.848, 10.98, 16.019], [-2.327, 16.725, 16.112], [-6.697, 17.55, 16.098], [-7.266, 15.054, 16.1], [-7.76, 12.617, 16.013], [-4.257, 18.381, 16.128], [-9.15, 16.706, 16.131], [-9.685, 14.252, 16.002], [-10.252, 11.807, 16.099], [-1.841, 15.3, 18.12], [-2.388, 12.837, 18.12], [-2.935, 10.374, 18.12], [-3.483, 7.912, 18.12], [-3.756, 16.942, 18.12], [-4.304, 14.479, 18.12], [-4.851, 12.016, 18.12], [-5.398, 9.554, 18.12], [-5.672, 18.584, 18.12], [-6.219, 16.121, 18.12], [-6.766, 13.658, 18.12], [-7.314, 11.195, 18.12], [-8.135, 17.763, 18.12], [-8.682, 15.3, 18.12], [-9.229, 12.837, 18.12], [-3.848, 13.111, 20.176], [-4.395, 10.648, 20.176], [-0.837, 16.395, 20.176], [-1.385, 13.932, 20.176], [-5.763, 14.753, 20.176], [-6.31, 12.29, 20.176], [-6.858, 9.827, 20.176], [-3.3, 15.574, 20.176], [-7.678, 16.395, 20.176], [-8.226, 13.932, 20.176], [-8.773, 11.469, 20.176], [-5.216, 17.216, 20.176], [-1.932, 11.469, 20.176], [-10.689, 13.111, 20.176], [-7.131, 18.858, 20.176]]}, "notes_on_the_results": {"warnings": ["By PET-MAD's energies of known phases, these two would react, by 0.07 eV an atom. This is their contact before any new phase has grown."]}, "run_times": ["search of a film's placings with PET-MAD (110 atoms): 46 s on 16 vCPUs (AMD EPYC).", "r²SCAN+rVV10 relaxation of a slab, 5 runs (50 to 110 atoms): 26 to 386 s each on 16 vCPUs (AMD EPYC, Intel Xeon)."]}